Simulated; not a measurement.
{"formula": "Ba2SmReO6", "space_group": "Fm-3m", "property": "surface energy and work function", "of": {"face": "(1 0 0)", "terminations": ["O, with 2 Ba at 0.16 Å beneath it as cut", "SmReO4, with O at 1.96 Å beneath it as cut"]}, "method": {"name": "r²SCAN on a slab", "program": "our DFT code", "known_error": "In our r²SCAN tests on four faces of Fe and Ni, work functions were 0.25 to 1.0 eV too low, and Fe's mean surface energy matched measurement; other magnets' are untested."}, "notes": ["The slab was started in the crystal's magnetic order, and no other was tried at the face.", "The surface stress is rough: in our test on one face of a metal, it went from 0.8 to 1.9 N/m with the mesh and the thickness.", "The moments are sizes, for each element's outermost atoms, however deep those lie. Each is within a sphere whose radius is about 0.4 of its atom's shortest bond, so a change in that bond at the face changes the value by that alone.", "The cut breaks 22.2 Ba–O (3.00 to 3.01 Å), 2.8 Re–O (1.96 Å) and 2.8 Sm–O (2.28 Å) bonds per nm², for the two new faces together.", "The slab's two sides differ, so its energy and stress are their means, and any pair of numbers is in the order of the terminations.", "The slab is bare and stoichiometric. A learned potential (PET-OMat) chose its cut and starting positions, from which r²SCAN relaxed it, with its middle held. A reconstruction may have been missed, and no other thickness was tried.", "The values leave out spin–orbit coupling.", "The remaining notes are on the crystal's structure and ground state.", "Sm is calculated as trivalent, with its 4f electrons held in the core, so their moment and levels are left out. Its PAW file is pslibrary's, regenerated with an added f projector that was set by agreement with VASP.", "Without a U, r²SCAN can turn an insulating oxide or halide with moments into a metal.", "The ground state's values with spin–orbit coupling are our DFT code's without it, plus the changes that VASP finds in r²SCAN, since our DFT code can't add it with our PAW files that hold 4f electrons in the core.", "The magnetic orders were compared without spin–orbit coupling, which is strong on Re, and can change which is lowest.", "r²SCAN can give a metal moments that are too large, or that the real one lacks, and can choose the wrong order."], "caution": "The crystal's structure or ground state is in some doubt; see the notes after the results.", "structure": {"cell": {"a": 8.483}, "sites": [["Ba", "8c", 0.25, 0.25, 0.25], ["Sm", "4a", 0, 0, 0], ["Re", "4b", 0.5, 0.5, 0.5], ["O", "24e", 0.269, 0, 0]], "relaxed_in": "r²SCAN", "starting_structure": "a calculated one from the Materials Project", "slab": {"atoms": 60, "thickness_A": 12.7, "surface_cell": {"a": 6.0, "b": 12.0, "gamma": 90.0}}}, "values": {"mean_surface_energy_J_per_m2": 1.06, "work_function_eV": [1.76, 2.7], "mean_tensile_surface_stress_averaged_over_directions_N_per_m": 1.2, "outer_atoms_move_out_from_slab_middle_A": [{"O": -0.03}, {"O": -0.09, "Sm": 0.02, "Re": -0.14}], "moment_within_spheres_of_topmost_atoms_μB": [{"Re": 0.82}, {"Re": 0.75}], "their_moment_within_spheres_in_the_crystal_μB": [{"Re": 0.85}, {"Re": 0.85}]}, "ground_state": {"method": "r²SCAN", "program": "our DFT code", "energy_above_hull_meV_per_atom": 0, "magnetic_order_without_4f_moments": "antiferromagnetic"}, "notes_on_the_results": {"notes": ["The remaining notes are on the crystal's structure and ground state.", "The Re ions lie on a symmetry axis and, by a rough count from the net moment, may have their d level partly filled. Uniform strains that split it led to no clearly lower state, but no run started from a Jahn–Teller distortion that alternates from ion to ion. So r²SCAN could have missed a gap that needs such a distortion, or an order of the orbitals or charges."]}, "run_times": {"this_property": ["The learned potential PET-OMat, first guess at the structure, which DFT may not use (20 atoms): 12 s on 4 vCPUs (AMD EPYC).", "The learned potential PET-OMat, screening and relaxations of candidate slabs, 4 runs: from 81 s (at most 96 atoms, 1 face) to 5.0 min (at most 96 atoms, 5 faces) on 16 vCPUs (AMD EPYC), summing to 12 min.", "Our DFT code, r²SCAN relaxation in a fixed cell, 4 runs (spin-polarised, cell with vacuum): from 3.2 min (40 atoms, 49 k-points, 8 steps) to 19 min (80 atoms, 28 k-points, 8 steps) on 16 vCPUs (AMD EPYC), summing to 33 min.", "Our DFT code, r²SCAN single point, 8 runs (spin-polarised): from 50 s (20 atoms, 700 k-points) to 19 min (80 atoms, 60 k-points, cell with vacuum) on 16 vCPUs (AMD EPYC), summing to 43 min.", "Our DFT code, r²SCAN single point with band energies (80 atoms, 36 k-points, bands at 14 k-points, spin-polarised, cell with vacuum): 8.2 min on 16 vCPUs (AMD EPYC).", "Together these used 26 vCPU-hours.", "These runs were for 4 cuts of its faces together."]}}